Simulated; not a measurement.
{"formula": "Zr4Pt2O", "space_group": "I4/mmm", "property": "relaxed structure and formation energy", "method": {"name": "r²SCAN", "program": "dft", "known_error": "On alloys and other crystals with few anions or none in our tests, it missed measured formation enthalpies by 0.05 eV per atom and volumes by 1.5% on average. Its competing phases and elements may have used any of our builds. Put on one zero, their energies agreed within 0.13 meV per atom in nine of ten, but about one magnetic run in fifty ended in another state."}, "notes": ["A learned potential took the relaxation's first steps, and DFT finished it. No distortion of lower symmetry was looked for, except any that an order of spins or orbitals brings, so the crystal may be unstable against one.", "The values with spin–orbit coupling rest on a further run, with no atom moved. All the others leave it out.", "The hull is built from a list of measured and predicted phases of these elements, in the same method. Most of those were relaxed by a learned potential and then loosely by DFT, which in a few left the potential's cell as it was.", "In our tests the cohesive energies of 22 transition metals missed by 0.4 eV per atom on average, and a compound carries its elements' errors in proportion.", "The states at the Fermi level are averaged over about 0.1 eV.", "A label such as Zr1 counts that element's sites, in the structure's order.", "The formation energy is relative to ω-Zr (lower in r²SCAN than its usual form), fcc Pt and O₂ molecules."], "values": {"formation_energy_eV_per_atom": -1.461, "energy_above_hull_meV_per_atom": 87, "cohesive_energy_eV_per_atom": 6.74, "band_gap_eV": 0.0, "states_at_fermi_level_per_eV_per_atom": 0.37, "unenhanced_sommerfeld_coefficient_mJ_per_K2_per_mol_of_atoms": 0.88, "density_g_per_cm3": 9.84, "volume_Å3_per_atom": 18.6, "magnetic_order": "none", "formation_energy_with_spin_orbit_eV_per_atom": -1.462, "band_gap_with_spin_orbit_eV": 0.0, "states_at_fermi_level_with_spin_orbit_per_eV_per_atom": 0.36, "dimensions_of_bonding": 3, "is_polar": false, "nearest_neighbours_Å": {"Zr–O": 2.16, "Zr–Pt": 2.53}, "neighbours": {"Zr1": "2 O at 2.16 Å (180° apart), 4 Pt at 2.86 Å and 8 Zr (4 at 3.05 and 4 at 3.37 Å)", "Zr2": "5 Pt (1 at 2.53 and 4 at 3.13 Å), 1 O at 2.59 Å and 8 Zr (4 at 3.37 and 4 at 3.55 Å)", "Pt": "9 Zr (1 at 2.53, 4 at 2.86 and 4 at 3.13 Å)", "O": "6 Zr (4 at 2.16 and 2 at 2.59 Å) [OZr₆ octahedron, uneven bonds]"}, "shortest_distances_of_other_pairs_Å": {"Pt–Pt": 3.75}, "lowest_mixture_of_other_formulas": [{"formula": "Zr3PtO", "space_group": "Cmcm", "share_of_atoms": 0.714, "formation_energy_eV_per_atom": -1.685, "structure_is_from": "Alexandria"}, {"formula": "ZrPt", "space_group": "Cmcm", "share_of_atoms": 0.286, "formation_energy_eV_per_atom": -1.207, "structure_is_from": "the Materials Project"}], "energy_above_that_mixture_meV_per_atom": 87}, "structure": {"cell": {"a": 4.312, "c": 14.005}, "sites": [["Zr", "4c", 0, 0.5, 0], ["Zr", "4e", 0, 0, 0.1851], ["Pt", "4e", 0, 0, 0.366], ["O", "2a", 0, 0, 0]], "relaxed_in": "r²SCAN", "before_relaxation": {"source": "a calculated one from the Alexandria database", "space_group": "I4/mmm", "cell": {"a": 4.339, "c": 14.092}, "sites": [["Zr", "4c", 0, 0.5, 0], ["Zr", "4e", 0, 0, 0.1846], ["Pt", "4e", 0, 0, 0.3667], ["O", "2a", 0, 0, 0]]}}, "notes_on_the_results": {"notes": ["Another structure of this formula, one built by analogy with a form of Zr₄Pd₂O, in space group Fd-3m, lies 76 meV per atom below the crystal. That structure has a formation energy of −1.537 eV per atom and 17.6 Å³ per atom, and is listed with 28 atoms in its primitive cell. On its own mesh of k-points, that structure's gap is zero in r²SCAN.", "No lower state came from starting with parallel spins."]}, "run_times": {"relaxation_and_ground_state": ["The learned potential PET-MAD, first guess at the structure, which DFT may not use (7 atoms): 8 s on 4 vCPUs (AMD EPYC).", "r²SCAN single point, 5 runs (7 atoms): from 8 s (243 k-points, light settings) to 19 s (243 k-points, spin-polarised, light settings) on 4 vCPUs (Intel Xeon), summing to 70 s.", "r²SCAN relaxation (7 atoms, 288 k-points, 6 steps): 21 s on 4 vCPUs (Intel Xeon).", "r²SCAN single point with band energies (7 atoms, 400 k-points, bands at 172 k-points): 22 s on 4 vCPUs (Intel Xeon).", "r²SCAN single point with density of states (7 atoms, 147 k-points, 1,176-point k-mesh for the density of states): 19 s on 4 vCPUs (Intel Xeon).", "r²SCAN+SOC single point with density of states (7 atoms, 147 k-points, 1,176-point k-mesh for the density of states): 18 s on 16 vCPUs (Intel Xeon).", "Together these used 14 vCPU-minutes."]}}